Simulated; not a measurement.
{"material": "amorphous SiO₂/largely crystalline HfO₂ with an oxide layer of Pb", "family": "dipole layers between amorphous silica and largely crystalline hafnia", "design": {"dopant": "Pb", "codopant": null, "share": 50}, "added_cations_1e14_per_cm2": {"Pb": 7.26}, "method": "Learned potentials made this structure. NEP89 quenched the two films, and PET-MAD relaxed them, and then, with every mass set to 25 u, melted the middle of the stack at 5000 K, held it at 3200 K for 4.5 ps, cooled it to 1400 K in 9 ps and then to 100 K, and relaxed it. r²SCAN at 500 eV (PAW, Γ point, dipole correction) then relaxed it for up to 12 steps, towards 0.12 eV/Å. Atoms tagged 0 stayed where the potentials put them, and those tagged 2 moved as one body. The undoped stacks' and crystalline oxides' values were calculated beforehand in the DFT code, with the same PAW files. A threshold shift is the vacuum step of a blank, which is the same stack with a layer of HfO₂, less this stack's.", "check_against_measurements": "This method missed its check: for six elements, differences between mean shifts were 0.32 V off, where 0.25 was allowed and predicting no change gives 0.44. That supports a large change's direction, and not its size. The other quantities are unchecked. No measured shift was compared for Pb.", "limits": "There is no silicon channel, gate metal or fixed charge, and the layer was put at the interface by hand. The potentials have no explicit long-range electrostatics. PET-MAD's energies favour large dipoles more than r²SCAN's do, so it probably exaggerates differences between layers. The slab's free faces can set its gap. The melt's height is fixed by an assumed volume for each oxide, which the added thickness mostly repeats.", "note": "This is one small glass. Its step scatters from glass to glass by 0.6 to 1.2 V, depending on the layer, so only the mean of many is a prediction. A state's shares are as the DFT code divides it among the atoms, and another division would give other shares.", "zero_of_the_shifts": "The blank only adds HfO₂ to HfO₂, which should shift nothing, yet its vacuum step lies 0.26 ± 0.05 V from that of the stack with no layer, for an unknown cause. So the zero of these shifts is unsure by about that much, and those from the blank were mostly more negative than the measured ones.", "threshold_shift_of_all_cells_V": {"mean": -0.876, "standard_error": 0.071, "cells": 128, "mean_from_the_stack_with_no_layer": -0.611}, "r2SCAN": {"vacuum_step_hafnia_less_silica_eV": 0.04, "slab_gap_eV": 2.826, "highest_filled_state_shares": {"O": 0.74, "Si": 0.01, "Hf": 0.03, "Pb": 0.22}, "lowest_empty_state_shares": {"O": 0.34, "Si": 0.01, "Hf": 0.01, "Pb": 0.64}, "threshold_shift_V": -1.454, "largest_force_left_eV_per_angstrom": 0.611, "dopants": {"Pb": {"effective_coordination_number": 3.48, "oxygen_bond_angstrom": 2.35, "share_of_its_oxygens_on_Si": 0.45, "share_of_its_oxygens_on_Hf": 0.59}}, "Si_O_Si_bridges": 43, "oxygens_on_one_Si": 10, "O_O_bonds": 0}, "structure_from_the_learned_potentials": {"cell_angstrom": [10.5, 10.5, 30.0], "elements": "O O O O O Si Si O Si Si Si O Si Si O O O Si O Si Si O O Si Si Si O O O O O Si O O O O O O O O Si O O O Si O O O O O O O O Si O O O Si Si O Si Si Si O Si O Si O O O O O Hf O O O Hf O Hf O O O O O O O Hf O O O Hf Hf O O O O Hf O O O O O O Hf Hf O Hf O Hf O O Hf O O Hf Hf O O Hf O Hf O Hf O Hf O Hf O O Hf O Hf O O Hf O O O O O O O Hf Hf O Pb O O Pb O O O Pb O Pb Pb Pb Pb O Pb", "tags": "1010110000001111001011010011000100110011101000010101110010110100101101102112222212121122122122212121111111122221112221122112111222121212212112111111111111111111", "positions_angstrom": [[9.484, 7.341, 10.723], [6.463, 9.793, 5.425], [6.542, 7.461, 12.612], [7.145, 3.904, 5.806], [6.723, 2.382, 20.678], [9.307, 0.76, 9.163], [5.062, 9.721, 6.263], [4.737, 3.018, 6.349], [2.286, 0.317, 6.343], [1.471, 7.931, 7.612], [6.609, 5.971, 8.698], [3.157, 4.156, 8.079], [0.797, 9.396, 15.53], [9.523, 5.904, 11.576], [1.129, 8.095, 9.21], [4.921, 5.404, 11.938], [5.326, 6.929, 8.324], [5.747, 4.28, 6.541], [2.953, 4.339, 13.289], [3.699, 2.698, 7.539], [0.089, 8.523, 10.406], [4.365, 2.847, 11.383], [3.79, 0.089, 5.707], [3.683, 4.312, 11.907], [8.681, 3.822, 6.374], [6.807, 9.943, 8.693], [9.839, 9.957, 9.967], [4.263, 2.296, 17.069], [4.597, 8.189, 6.154], [6.177, 4.528, 8.092], [0.676, 4.201, 8.718], [3.841, 1.818, 10.227], [8.748, 3.639, 7.994], [8.982, 10.395, 5.486], [1.394, 8.01, 15.004], [6.684, 6.181, 10.291], [1.889, 9.407, 7.055], [8.011, 6.479, 7.978], [9.737, 2.163, 9.918], [7.682, 0.777, 9.092], [2.164, 3.946, 9.376], [4.516, 2.015, 8.758], [8.26, 0.957, 15.409], [9.978, 0.842, 7.702], [9.97, 1.032, 6.086], [5.452, 10.163, 7.802], [8.366, 7.775, 5.663], [2.29, 2.36, 9.938], [2.732, 6.909, 7.36], [0.911, 8.93, 11.736], [0.962, 0.732, 5.479], [9.198, 1.386, 12.864], [4.014, 0.23, 10.646], [8.853, 0.33, 14.06], [9.45, 2.54, 5.727], [2.49, 1.681, 7.216], [4.544, 7.925, 11.051], [7.912, 9.303, 6.004], [5.034, 9.502, 11.083], [6.341, 9.378, 10.108], [9.066, 6.73, 6.718], [5.666, 6.744, 11.458], [4.341, 6.862, 7.014], [4.889, 5.607, 6.109], [6.496, 8.852, 13.477], [9.337, 5.275, 6.036], [9.744, 3.67, 9.248], [5.503, 9.845, 12.591], [0.046, 7.358, 7.048], [2.726, 4.81, 10.612], [9.222, 4.645, 10.422], [7.828, 9.237, 7.638], [9.538, 9.373, 23.035], [9.247, 7.6, 18.923], [1.444, 5.868, 20.811], [0.151, 0.623, 22.755], [6.87, 7.622, 24.126], [5.718, 2.373, 24.565], [4.279, 2.371, 23.045], [2.91, 9.364, 24.507], [9.293, 9.355, 20.859], [0.466, 5.873, 24.571], [4.003, 4.125, 19.0], [5.719, 5.876, 24.565], [5.061, 5.599, 17.017], [9.227, 2.362, 20.759], [6.871, 4.123, 24.131], [2.909, 5.868, 24.519], [3.996, 9.303, 20.889], [0.152, 4.121, 22.758], [9.536, 2.373, 23.038], [2.597, 7.607, 20.449], [2.873, 0.621, 22.56], [5.399, 4.121, 22.749], [2.91, 2.363, 24.524], [10.373, 10.155, 14.332], [9.537, 5.873, 23.034], [6.453, 0.63, 18.82], [0.467, 2.37, 24.575], [1.503, 2.373, 20.356], [6.764, 5.802, 20.523], [2.046, 10.473, 15.716], [1.622, 0.272, 18.51], [5.249, 2.342, 19.319], [0.036, 5.941, 19.317], [4.009, 5.87, 20.875], [0.072, 9.276, 19.035], [5.4, 7.619, 22.74], [4.282, 5.869, 23.044], [2.876, 7.609, 22.559], [8.158, 2.377, 24.503], [7.878, 7.636, 20.414], [6.757, 9.384, 20.672], [1.262, 7.556, 18.855], [1.619, 7.618, 24.144], [1.617, 4.118, 24.151], [8.126, 4.123, 22.546], [4.52, 9.571, 17.236], [5.254, 5.93, 19.166], [8.126, 0.627, 22.546], [6.867, 0.624, 24.128], [9.262, 5.881, 20.933], [2.492, 0.624, 20.499], [8.158, 9.374, 24.496], [2.569, 4.144, 20.449], [9.128, 0.303, 18.767], [7.928, 0.611, 20.398], [2.874, 4.111, 22.567], [0.468, 9.371, 24.572], [4.283, 9.369, 23.037], [3.973, 7.557, 18.954], [1.619, 0.619, 24.146], [1.436, 9.384, 20.64], [0.154, 7.624, 22.75], [7.954, 4.084, 20.38], [5.719, 9.373, 24.558], [8.158, 5.877, 24.498], [9.189, 4.445, 18.811], [8.129, 7.621, 22.543], [6.53, 3.933, 18.666], [1.422, 4.525, 18.645], [5.397, 0.623, 22.743], [3.211, 0.536, 17.217], [5.257, 9.32, 19.259], [10.36, 9.32, 16.861], [4.18, 7.748, 15.936], [4.001, 0.658, 19.168], [3.991, 2.426, 20.942], [0.89, 0.605, 12.379], [8.4, 5.388, 12.629], [5.959, 8.602, 14.953], [0.47, 5.771, 12.194], [7.903, 9.85, 16.914], [7.954, 9.567, 13.529], [2.06, 6.927, 13.014], [7.813, 3.36, 12.074], [6.462, 3.961, 16.485], [10.45, 2.447, 18.601], [6.454, 7.664, 18.841], [3.008, 4.312, 16.857]]}, "structure_after_r2SCAN": {"cell_angstrom": [10.5, 10.5, 30.0], "elements": "O O O O O Si Si O Si Si Si O Si Si O O O Si O Si Si O O Si Si Si O O O O O Si O O O O O O O O Si O O O Si O O O O O O O O Si O O O Si Si O Si Si Si O Si O Si O O O O O Hf O O O Hf O Hf O O O O O O O Hf O O O Hf Hf O O O O Hf O O O O O O Hf Hf O Hf O Hf O O Hf O O Hf Hf O O Hf O Hf O Hf O Hf O Hf O O Hf O Hf O O Hf O O O O O O O Hf Hf O Pb O O Pb O O O Pb O Pb Pb Pb Pb O Pb", "tags": "1010110000001111001011010011000100110011101000010101110010110100101101102112222212121122122122212121111111122221112221122112111222121212212112111111111111111111", "positions_angstrom": [[9.49, 7.384, 10.688], [6.463, 9.793, 5.425], [6.459, 7.441, 12.521], [7.145, 3.904, 5.806], [6.378, 2.689, 20.235], [9.295, 0.785, 9.157], [5.062, 9.721, 6.263], [4.737, 3.018, 6.349], [2.286, 0.317, 6.343], [1.471, 7.931, 7.612], [6.609, 5.971, 8.698], [3.157, 4.156, 8.079], [0.415, 9.463, 15.169], [9.564, 5.949, 11.532], [1.138, 8.116, 9.2], [4.856, 5.376, 11.953], [5.326, 6.929, 8.324], [5.747, 4.28, 6.541], [2.997, 4.124, 13.355], [3.699, 2.698, 7.539], [0.092, 8.564, 10.377], [4.349, 2.808, 11.358], [3.79, 0.089, 5.707], [3.645, 4.242, 11.946], [8.681, 3.822, 6.374], [6.807, 9.943, 8.693], [9.83, 9.98, 9.945], [3.612, 2.48, 16.531], [4.597, 8.189, 6.154], [6.177, 4.528, 8.092], [0.676, 4.201, 8.718], [3.814, 1.791, 10.205], [8.748, 3.639, 7.994], [8.982, 10.395, 5.486], [0.627, 7.994, 14.586], [6.637, 6.107, 10.295], [1.889, 9.407, 7.055], [8.011, 6.479, 7.978], [9.763, 2.177, 9.886], [7.671, 0.786, 9.076], [2.158, 3.93, 9.376], [4.516, 2.015, 8.758], [7.83, 1.175, 14.886], [9.978, 0.842, 7.702], [9.97, 1.032, 6.086], [5.452, 10.163, 7.802], [8.366, 7.775, 5.663], [2.27, 2.334, 9.896], [2.732, 6.909, 7.36], [0.932, 9.007, 11.683], [0.962, 0.732, 5.479], [9.048, 1.587, 12.486], [3.936, 0.188, 10.563], [8.605, 0.532, 13.648], [9.45, 2.54, 5.727], [2.49, 1.681, 7.216], [4.474, 7.867, 10.915], [7.912, 9.303, 6.004], [4.932, 9.456, 11.01], [6.301, 9.392, 10.106], [9.066, 6.73, 6.718], [5.569, 6.705, 11.402], [4.341, 6.862, 7.014], [4.889, 5.607, 6.109], [6.482, 8.873, 13.315], [9.337, 5.275, 6.036], [9.74, 3.684, 9.25], [5.271, 9.741, 12.567], [0.046, 7.358, 7.048], [2.699, 4.748, 10.649], [9.204, 4.671, 10.41], [7.828, 9.237, 7.638], [9.205, 9.667, 22.564], [8.926, 7.894, 18.463], [1.134, 6.165, 20.338], [-0.182, 0.917, 22.284], [6.537, 7.917, 23.655], [5.386, 2.667, 24.094], [3.946, 2.665, 22.574], [2.577, 9.659, 24.037], [8.974, 9.635, 20.404], [0.133, 6.168, 24.1], [3.711, 4.437, 18.472], [5.386, 6.17, 24.094], [5.105, 6.044, 16.646], [8.907, 2.729, 20.245], [6.538, 4.418, 23.66], [2.576, 6.162, 24.048], [3.678, 9.597, 20.432], [-0.181, 4.415, 22.288], [9.203, 2.667, 22.567], [2.286, 7.904, 19.986], [2.54, 0.916, 22.089], [5.066, 4.415, 22.278], [2.577, 2.658, 24.053], [10.113, 10.43, 14.042], [9.204, 6.167, 22.563], [6.159, 0.955, 18.366], [0.134, 2.664, 24.104], [1.182, 2.649, 19.897], [6.444, 6.109, 20.094], [1.835, 10.3, 15.275], [1.28, 0.563, 18.04], [4.948, 2.647, 18.834], [-0.244, 6.249, 18.823], [3.674, 6.15, 20.406], [-0.267, 9.573, 18.616], [5.067, 7.913, 22.269], [3.949, 6.163, 22.574], [2.543, 7.903, 22.088], [7.825, 2.671, 24.032], [7.578, 7.938, 19.962], [6.452, 9.707, 20.219], [0.963, 7.862, 18.395], [1.286, 7.912, 23.673], [1.284, 4.412, 23.68], [7.794, 4.417, 22.075], [4.375, 9.857, 16.778], [4.949, 6.224, 18.742], [7.793, 0.921, 22.075], [6.534, 0.918, 23.658], [8.961, 6.132, 20.444], [2.191, 0.915, 20.032], [7.825, 9.668, 24.025], [2.25, 4.439, 19.942], [8.853, 0.644, 18.361], [7.602, 0.936, 19.938], [2.541, 4.405, 22.096], [0.135, 9.665, 24.101], [3.95, 9.664, 22.566], [3.678, 7.862, 18.485], [1.286, 0.913, 23.676], [1.128, 9.685, 20.187], [-0.178, 7.918, 22.279], [7.624, 4.398, 19.92], [5.386, 9.667, 24.087], [7.826, 6.171, 24.027], [8.726, 4.918, 18.174], [7.796, 7.915, 22.072], [6.235, 4.219, 18.25], [1.061, 4.774, 18.193], [5.064, 0.917, 22.272], [2.874, 0.68, 16.754], [4.966, 9.624, 18.83], [10.009, 9.55, 16.495], [4.183, 7.943, 15.618], [3.703, 0.916, 18.679], [3.674, 2.723, 20.435], [0.775, 0.812, 12.242], [8.462, 5.504, 12.622], [6.219, 8.607, 14.872], [0.546, 5.835, 12.074], [7.517, 10.149, 16.525], [7.85, 9.702, 13.054], [1.903, 7.241, 12.954], [7.628, 3.561, 12.078], [7.259, 5.116, 16.445], [10.191, 2.716, 18.133], [6.174, 7.968, 18.412], [2.948, 4.533, 16.208]]}, "run_times": ["melt and quench of 2 cells with the learned potential PET-MAD, 64 runs (160 atoms): 1,930 to 5,071 s each on 4 vCPUs (AMD EPYC, Intel Xeon).", "r²SCAN relaxation, 128 runs (160 atoms): 90 to 915 s each on 16 vCPUs (AMD EPYC, Intel Xeon).", "HSE06 single point, 4 runs (160 atoms): 415 to 471 s each on 16 vCPUs (AMD EPYC)."]}